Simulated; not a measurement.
{"formula": "Ti3TeS5", "space_group": "P3m1", "property": "relaxed structure and formation energy", "method": {"name": "r²SCAN+rVV10", "program": "dft", "known_error": "On layered crystals in our tests, it missed measured formation enthalpies by 0.08 eV per atom and volumes by 1.9% on average. Its competing phases and elements may have used any of our builds. Put on one zero, their energies agreed within 0.13 meV per atom in nine of ten, but about one magnetic run in fifty ended in another state."}, "notes": ["The values with spin–orbit coupling rest on a further run, with no atom moved. All the others leave it out.", "The hull is built from a list of measured and predicted phases of these elements, in the same method. Most of those were relaxed by a learned potential and then loosely by DFT, which in a few left the potential's cell as it was.", "In our tests the cohesive energies of 22 transition metals missed by 0.4 eV per atom on average, and a compound carries its elements' errors in proportion.", "The states at the Fermi level are averaged over about 0.1 eV.", "A label such as Ti1 counts that element's sites, in the structure's order.", "The formation energy is relative to ω-Ti (lower in r²SCAN+rVV10 than its usual form), trigonal Te and orthorhombic S₈.", "Our list of phases has no other structure of this formula, so none was compared."], "structure": {"cell": {"a": 3.461, "c": 17.822}, "sites": [["Ti", "1a", 0, 0, 0], ["Ti", "1a", 0, 0, 0.319], ["Ti", "1a", 0, 0, 0.6332], ["Te", "1b", "1/3", "2/3", 0.7412], ["S", "1b", "1/3", "2/3", 0.0774], ["S", "1b", "1/3", "2/3", 0.3972], ["S", "1c", "2/3", "1/3", 0.2415], ["S", "1c", "2/3", "1/3", 0.5615], ["S", "1c", "2/3", "1/3", 0.9215]], "relaxed_in": "r²SCAN+rVV10", "before_relaxation": {"source": "a calculated one, made by putting other elements into a structure from the Materials Project or the Crystallography Open Database and relaxing it with the learned potential PET-OMat", "space_group": "P3m1", "cell": {"a": 3.456, "c": 19.568}, "sites": [["Ti", "1a", 0, 0, 0], ["Ti", "1a", 0, 0, 0.3119], ["Ti", "1a", 0, 0, 0.6488], ["Te", "1b", "1/3", "2/3", 0.7504], ["S", "1b", "1/3", "2/3", 0.0713], ["S", "1b", "1/3", "2/3", 0.3835], ["S", "1c", "2/3", "1/3", 0.2402], ["S", "1c", "2/3", "1/3", 0.5824], ["S", "1c", "2/3", "1/3", 0.9278]]}}, "values": {"formation_energy_eV_per_atom": -1.399, "energy_above_hull_meV_per_atom": 35, "cohesive_energy_eV_per_atom": 5.03, "band_gap_eV": 0.0, "states_at_fermi_level_per_eV_per_atom": 0.24, "unenhanced_sommerfeld_coefficient_mJ_per_K2_per_mol_of_atoms": 0.57, "density_g_per_cm3": 3.87, "volume_Å3_per_atom": 20.55, "magnetic_order": "none", "formation_energy_with_spin_orbit_eV_per_atom": -1.398, "band_gap_with_spin_orbit_eV": 0.0, "states_at_fermi_level_with_spin_orbit_per_eV_per_atom": 0.25, "dimensions_of_bonding": 2, "is_polar": true, "nearest_neighbours_Å": {"Ti–S": 2.37, "Ti–Te": 2.77}, "neighbours": {"Ti1 and Ti2": "6 S at 2.43 to 2.44 Å [TiS₆ octahedron]", "Ti3": "3 S at 2.37 Å and 3 Te at 2.77 Å [TiS₃Te₃ octahedron, angles 77 to 94°]", "Te": "3 Ti at 2.77 Å", "S1, S2, S3 and S5": "3 Ti at 2.43 to 2.44 Å", "S4": "3 Ti at 2.37 Å"}, "shortest_distances_of_other_pairs_Å": {"Ti–Ti": 3.46}, "lowest_mixture_of_other_formulas": [{"formula": "Ti7S12", "space_group": "P-1", "share_of_atoms": 0.704, "formation_energy_eV_per_atom": -1.599, "structure_is_from": "the Materials Project"}, {"formula": "Ti2S3", "space_group": "Cc", "share_of_atoms": 0.185, "formation_energy_eV_per_atom": -1.67, "structure_is_by_analogy": true}, {"formula": "Te", "share_of_atoms": 0.111}], "energy_above_that_mixture_meV_per_atom": 35}, "notes_on_the_results": {"notes": ["DFT reaches this structure both by itself and after a learned potential has taken the relaxation's first steps. No distortion of lower symmetry was looked for, except any that an order of spins or orbitals brings, so the crystal may be unstable against one.", "Through their 6 S, Ti1 and Ti2 each share edges with 6 Ti. Through its 3 Te and 3 S, Ti3 shares edges with 6 Ti.", "The strongest bonds, judged by their lengths, form layers, and the shortest contact between those is S–S at 3.54 Å.", "No lower state came from starting with parallel or opposed spins. The first, coarse run had moments, which died in the relaxation.", "It has no gap, as the valence and conduction bands overlap, by at least 0.43 eV.", "With spin–orbit coupling it has no gap, as the valence and conduction bands overlap by at least 0.42 eV. Without it there is none, as they overlap by at least 0.43 eV. The two overlaps come from different k-points, so a change in them needn't all be the coupling's."]}, "run_times": {"relaxation_and_ground_state": ["r²SCAN+rVV10 single point, 6 runs (9 atoms): from 9 s (200 k-points, light settings) to 26 s (98 k-points, spin-polarised) on 4 vCPUs (AMD EPYC), summing to 2.0 min.", "r²SCAN+rVV10 single point, 3 runs (18 atoms, 100 k-points, spin-polarised, light settings): 12 to 20 s each on 16 vCPUs (AMD EPYC), summing to 49 s.", "r²SCAN+rVV10 relaxation, 6 runs (9 atoms): from 8 s (144 k-points, 4 steps) to 21 s (242 k-points, spin-polarised, 7 steps) on 16 vCPUs (AMD EPYC), summing to 88 s.", "r²SCAN+rVV10 single point with band energies, 2 runs (9 atoms, 288 k-points): 16 s (bands at 168 k-points) and 19 s (bands at 438 k-points) on 16 vCPUs (AMD EPYC).", "r²SCAN+rVV10 single point with band energies, 2 runs (9 atoms, 288 k-points): 18 s (bands at 37 k-points) and 19 s (bands at 26 k-points) on 4 vCPUs (AMD EPYC).", "r²SCAN+rVV10 single point with density of states (9 atoms, 144 k-points, 1,152-point k-mesh for the density of states): 10 s on 16 vCPUs (AMD EPYC).", "r²SCAN+rVV10+SOC single point with density of states (9 atoms, 144 k-points, 1,152-point k-mesh for the density of states): 24 s on 16 vCPUs (AMD EPYC).", "r²SCAN+rVV10+SOC single point with band energies (9 atoms, 144 k-points, bands at 11 k-points): 10 s on 16 vCPUs (AMD EPYC).", "Together these used 68 vCPU-minutes."]}}